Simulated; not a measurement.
{"formula": "Sr4MgZn3", "space_group": "P4/mmm", "property": "relaxed structure and formation energy", "method": {"name": "r²SCAN", "program": "dft", "known_error": "On alloys and other crystals with few anions or none in our tests, it missed measured formation enthalpies by 0.05 eV per atom and volumes by 1.5% on average. Its competing phases and elements may have used any of our builds. Put on one zero, their energies agreed within 0.13 meV per atom in nine of ten, but about one magnetic run in fifty ended in another state."}, "notes": ["A learned potential took the relaxation's first steps, and DFT finished it. No distortion of lower symmetry was looked for, except any that an order of spins or orbitals brings, so the crystal may be unstable against one.", "The hull is built from a list of measured and predicted phases of these elements, in the same method. Most of those were relaxed by a learned potential and then loosely by DFT, which in a few left the potential's cell as it was.", "The states at the Fermi level are averaged over about 0.1 eV.", "A label such as Zn1 counts that element's sites, in the structure's order.", "The formation energy is relative to fcc Sr (ferromagnetic in r²SCAN, unlike the real metal; the moments lower that metal by about 8 meV per Sr atom), hcp Mg and hcp Zn."], "structure": {"cell": {"a": 5.603, "c": 7.929}, "sites": [["Sr", "4i", 0, 0.5, 0.2611], ["Mg", "1a", 0, 0, 0], ["Zn", "1b", 0, 0, 0.5], ["Zn", "1c", 0.5, 0.5, 0], ["Zn", "1d", 0.5, 0.5, 0.5]], "relaxed_in": "r²SCAN", "before_relaxation": {"source": "a calculated one from the Alexandria database", "space_group": "P4/mmm", "cell": {"a": 5.589, "c": 8.046}, "sites": [["Sr", "4i", 0, 0.5, 0.2611], ["Mg", "1a", 0, 0, 0], ["Zn", "1b", 0, 0, 0.5], ["Zn", "1c", 0.5, 0.5, 0], ["Zn", "1d", 0.5, 0.5, 0.5]]}}, "values": {"formation_energy_eV_per_atom": -0.112, "energy_above_hull_meV_per_atom": 59, "cohesive_energy_eV_per_atom": 1.78, "band_gap_eV": 0.0, "states_at_fermi_level_per_eV_per_atom": 0.71, "unenhanced_sommerfeld_coefficient_mJ_per_K2_per_mol_of_atoms": 1.68, "density_g_per_cm3": 3.81, "volume_Å3_per_atom": 31.11, "magnetic_order": "none", "dimensions_of_bonding": 3, "is_polar": false, "nearest_neighbours_Å": {"Sr–Zn": 3.38, "Sr–Mg": 3.48}, "neighbours": {"Sr": "6 Zn (4 at 3.38 and 2 at 3.48 Å), 2 Mg at 3.48 Å and 5 Sr (1 at 3.79 and 4 at 3.96 Å)", "Mg": "8 Sr at 3.48 Å", "Zn1": "8 Sr at 3.38 Å [cube]", "Zn2": "8 Sr at 3.48 Å", "Zn3": "8 Sr at 3.38 Å [cube]"}, "shortest_distances_of_other_pairs_Å": {"Mg–Zn": 3.96, "Zn–Zn": 3.96}, "lowest_mixture_of_other_formulas": [{"formula": "SrZn", "space_group": "Pnma", "share_of_atoms": 0.75, "formation_energy_eV_per_atom": -0.201, "structure_is_from": "the Materials Project"}, {"formula": "SrMg2", "space_group": "P6_3/mmc", "share_of_atoms": 0.188, "formation_energy_eV_per_atom": -0.111, "structure_is_from": "the Materials Project"}, {"formula": "Sr", "share_of_atoms": 0.062}], "energy_above_that_mixture_meV_per_atom": 59}, "notes_on_the_results": {"notes": ["Another structure of this formula, one from Alexandria in space group Pmm2, lies 22 meV per atom below the crystal. That structure has a formation energy of −0.133 eV per atom and 33.4 Å³ per atom, and is listed with 8 atoms in its primitive cell. On its own mesh of k-points, that structure's gap is zero in r²SCAN.", "No lower state came from starting with parallel or opposed spins."]}, "run_times": {"relaxation_and_ground_state": ["The learned potential PET-MAD, first guess at the structure, which DFT may not use (8 atoms): 15 s on 4 vCPUs (AMD EPYC).", "r²SCAN single point, 10 runs (8 atoms): from 11 s (150 k-points, light settings) to 22 s (392 k-points) on 4 vCPUs (Intel Xeon), summing to 2.9 min.", "r²SCAN single point, 2 runs (16 atoms, 96 k-points, spin-polarised, light settings): 10 to 16 s each on 16 vCPUs (Intel Xeon).", "r²SCAN relaxation (8 atoms, 150 k-points, 4 steps): 23 s on 4 vCPUs (Intel Xeon).", "r²SCAN single point with band energies (8 atoms, 245 k-points, bands at 108 k-points): 9 s on 16 vCPUs (Intel Xeon).", "Together these used 24 vCPU-minutes."]}}